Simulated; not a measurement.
{"property": "binding of a point defect to a dislocation", "host": "GaAs", "host_structure": "zinc-blende", "dislocation": "Lomer edge dislocation", "burgers_vector": "1/2⟨110⟩, 4.01 Å long", "line": "⟨110⟩", "glide_plane": "{001}", "core": "As core", "form": "5/7 ring (rings as seen along the line)", "defect": "Ge in place of As", "series": ["Substitutes for As, and its vacancy, at the Lomer edge dislocation (As core) in GaAs, by defect", "Ge in place of As at the dislocations of GaAs, by dislocation"], "definition": "The defect's energy in the perfect crystal less that at its best place found at the core, each over the same cell without it, so that a positive value means attraction. The defect is defined by the atoms added and removed, and may take any shape. The main value has the Fermi level 47% of the way up each method's own gap, which is about as near to the middle as the clean cores stay neutral in HSE06, and on each side the charge that HSE06 makes stable there, among those found. The cores' own bands keep their filling.", "cell": "A periodic cell of 560 atoms, 16.0 Å long along the line, has two straight dislocations of opposite sign. Each lies 20 Å from the nearest other, and the cell was strained to cancel its mean stress, except along the line. The two cores are chemically unlike, and can carry opposite charges, which shifts each one's electrostatic potential. One dislocation takes the defect.", "method": "Plane-wave PAW DFT in our DFT code, at 0 K, with no vibrations or spin–orbit coupling. Every run has a cutoff of 330 eV (the middle of its fade, and below the program's default for many elements), with our DFT code's larger frozen core for As, and Gaussian smearing of 0.01 eV. r²SCAN relaxed the structures, at its own lattice. The values in HSE06 and a dielectric-dependent r²SCAN hybrid (8.6% exact exchange, which is 1/ε∞ in r²SCAN) are single points on those. Each supercell's energy follows our DFT code's search for lower electronic states, magnetic ones included. The reference is a perfect supercell of 576 atoms with the same length along the line. Forces are under 0.02 eV/Å, at the k-point (¼, ¼, ¼). Charged cells have Kumagai and Oba's correction, with r²SCAN's static permittivity (a mean of 13.7), and the two cells are aligned by the potential at the atoms farthest from the cores. A charge counts only where our own test finds its carriers bound to the defect, and not spread through the cell or along a core. A carrier that only a hybrid's own relaxation would trap is missed.", "search": "At the core the learned potential PET-MAD made 56 relaxations, from unlike sites and from random leaps. At each charge of the main search another learned potential relaxed 36 starts. DFT relaxed 13 structures: the lowest of those and some sites picked for their strain or bonding, and at other charges its own lowest and some with a bond opened. The perfect crystal was searched likewise, with 3 in DFT.", "known_errors": "This kind of calculation missed its small check against measurements. In Si, r²SCAN binds neutral O 44% and neutral B 90% more strongly than measured, and neutral Au 53% more weakly, though measurements average over sites. A weaker check of sites, mostly against images of nitride alloys, passed with 9 of 10: in eight cases in GaN, AlN and diamond (four from one experiment) r²SCAN puts the solute on the observed side of the core, as its size alone would, and in GaN it picks the dislocation that gathers more Al, but not the one that gathers more Mg. Binding energies in other hosts, and the charge levels, are unchecked. In 15 repeats, a cell with 1.8 times the atoms changed r²SCAN's binding by 0.025 eV (3%) on average, and by up to 0.08 eV (20%) for a charged dopant in GaAs. In 5, a longer line changed it by 0.016 eV (1%) on average. In 29 random cases, two searches from different seeds, one twice as wide and neither with exchanges of atoms, gave main values within 0.05 eV in 25. For a vacancy and an interstitial in SiC they differed by 0.6 and 0.7 eV (19 and 66%). In 6 cases the energy at some charge differed by over 0.1 eV, so the other charges and the levels are less sure. On 67 bindings in 14 semiconductors, r²SCAN in VASP differed by 0.024 eV (2%) on average, and at most by 0.18 eV (43%), for Cu in InP. That leaves out five in which VASP ended in another spin state, and those in which it gave no value. In 58 tests of r²SCAN, PBEsol and RPBE on small cells, these settings gave forces within 0.5% of those at 600 eV with the default cores.", "doubts": ["A charged defect's binding here includes the electrostatic potential of a charged line, which depends on the distance to the other core, and in a real crystal on its screening.", "Some of these results are doubtful; see the notes after them."], "charge": {"at_the_core": -1, "in_the_perfect_crystal": -1}, "binding_energy_eV": {"r²SCAN": 0.74, "HSE06": 0.78, "dielectric-dependent r²SCAN hybrid": 0.78}, "agreement": "All find attraction. They span 0.04 eV, or 5% of their mean size.", "by_charge": {"+1": {"r²SCAN at the core": "leaves holes in a band", "r²SCAN in the perfect crystal": "leaves holes in a band"}, "0": {"r²SCAN at the core": "leaves holes in a band", "r²SCAN in the perfect crystal": "leaves holes in a band"}, "−1": {"r²SCAN at the core": "3 Ga + 1 As at 2.38–2.48 Å, 0.0 μB", "r²SCAN in the perfect crystal": "4 Ga at 2.40 Å, 0.0 μB", "binding_eV": {"r²SCAN": 0.74, "HSE06": 0.78}}}, "charge_levels": {"about": "Transitions between the charges that count, in eV above the perfect crystal's valence edge, so with no shallow, hydrogen-like ones. HSE06 has only the charges that r²SCAN makes stable in or near its gap, at the core or in the crystal. The core's are given only within the window in which the clean core stays neutral, as judged by the clean array's bands and by opening a bond to trap two carriers.", "r²SCAN": {"crystal's_gap": 0.96, "in_the_perfect_crystal": "none found", "window": [0.24, 0.37], "at_the_core": "none found", "binding_eV_with_the_Fermi_level_at_the_window's_ends": [0.74, 0.74]}, "HSE06": {"crystal's_gap": 1.36, "in_the_perfect_crystal": "none found", "window": [0.28, 0.69], "at_the_core": "none found", "binding_eV_with_the_Fermi_level_at_the_window's_ends": [0.78, 0.78]}}, "by_place": {"about": "r²SCAN's binding at each unlike place that it relaxed, with the charge −1 there and in the perfect crystal. ", "columns": ["x from the core's middle (Å)", "y", "the clean site's volume (% over the crystal's)", "nearest atoms", "binding (eV)"], "rows": [[1.3, 1.4, 4.2, "3 Ga + 1 As at 2.38–2.48 Å", 0.74], [0.0, -4.8, 9.0, "4 Ga at 2.45–2.49 Å", 0.66], [2.3, -2.0, 11.9, "4 Ga at 2.43–2.54 Å", 0.62], [-4.9, 0.9, 3.1, "4 Ga at 2.39–2.54 Å", 0.39], [-10.1, -7.8, -0.1, "4 Ga at 2.38–2.41 Å", 0.02, "between the dislocations"], [0.0, 4.4, -10.4, "4 Ga at 2.32–2.34 Å", -0.19]]}, "structures_in_r²SCAN": {"about": "Of the main states. Atoms are given in Å from the guest, with z along the line, and at the core y normal to {001}. The crystal's nearest neighbours are 2.45 Å apart. A Löwdin charge depends on its basis, and suits only a comparison of the two places.", "clean_core": {"period_ang": 4.01, "in_8.02_ang_of_line": {"rings_of_3_4_5_or_7_atoms": {"5": 4, "7": 4}, "atoms_without_their_four_usual_neighbours": {"As bonded to 1 As and 3 Ga": 4}}, "shortest_and_longest_bonds_ang": {"Ga–As": [2.36, 2.66], "As–As": [2.49, 2.49]}, "least_and_greatest_bond_angle_deg": [93, 127]}, "at_the_core": {"ang_from_the_core's_middle": 1.9, "side": "the extra half-plane's (compressed)", "clean_site's_Voronoi_volume_percent_over_the_crystal's": 4.2, "clean_site's_neighbours": {"As": 1, "Ga": 3}, "electron's_potential_energy_at_the_clean_site_over_the_far_atoms'_eV": -0.71, "nearest_atoms": "3 Ga + 1 As at 2.38–2.48 Å", "ang_off_its_site": 0.02, "host_atoms_that_moved_over_0.3_bonds": 0, "Lowdin_charge_e": -0.06, "moment_added_to_the_cell_muB": 0.0, "charge_correction_eV": 0.05, "atoms": ["Ge 0.00 0.00 0.00", "Ga 1.35 -1.96 0.00", "Ga 0.48 1.31 -1.96", "Ga 0.48 1.32 1.96", "As -2.48 -0.01 0.00", "As 3.62 -0.52 -0.01", "As -1.25 2.94 2.01", "As -1.25 2.94 -2.01", "Ga -2.99 1.34 1.97", "Ga -2.99 1.34 -1.97", "As -0.02 0.03 4.01", "As -0.02 0.03 -4.01", "As 1.04 -3.38 2.01", "As 1.04 -3.38 -2.01", "As 2.48 2.61 2.02", "As 2.48 2.61 -2.02", "Ga -3.97 -1.91 0.00", "Ga -1.26 4.22 0.00"]}, "in_the_perfect_crystal": {"nearest_atoms": "4 Ga at 2.40 Å", "ang_off_its_site": 0.0, "host_atoms_that_moved_over_0.3_bonds": 0, "Lowdin_charge_e": -0.16, "moment_added_to_the_cell_muB": 0.0, "charge_correction_eV": 0.05, "atoms": ["Ge 0.00 0.00 0.00", "Ga -1.13 0.80 1.96", "Ga -1.13 0.80 -1.96", "Ga 2.26 0.80 0.00", "Ga 0.00 -2.40 0.00", "As -0.01 0.01 4.01", "As -0.01 0.01 -4.01", "As 1.15 -3.28 2.00", "As 2.33 3.27 0.00", "As 3.48 0.01 2.00", "As -2.31 -3.28 0.00", "As -3.47 0.01 -2.02", "As -3.47 0.01 2.01", "As -1.16 3.27 2.01", "As 3.48 0.01 -2.00", "As -1.16 3.27 -2.02", "As 1.15 -3.28 -2.00"]}}, "notes_on_the_results": {"doubts": ["In r²SCAN the clean cell would itself take up charge at that Fermi level, so the neutral line isn't the true reference there.", "So whatever happens over about 5 Å from a core may owe more to the cell than to a lone dislocation."]}, "run_times": ["r²SCAN relaxation of the host alone in the dipole's cell, with a search for lower electronic states, in our DFT code (560 atoms): 49 s on one H200.", "a search of a defect's sites and shapes, with the learned potential PET-MAD, 2 runs (560 to 576 atoms): 234 to 293 s each on 16 vCPUs (AMD EPYC, Intel Xeon).", "r²SCAN relaxation of the defect in the dipole's cell, with a search for lower electronic states, in our DFT code, 13 runs (560 atoms): 44 to 143 s each on one H100.", "relaxations with a learned potential, and not DFT, 6 runs (560 to 576 atoms): 3 to 9 s each on one shared H100.", "HSE06 single point of the defect in the dipole's cell, with a search for lower electronic states, in our DFT code, 2 runs (560 atoms): 91 to 92 s each on one H100.", "HSE06 single point of the host alone in the dipole's cell, with a search for lower electronic states, in our DFT code (560 atoms): 83 s on one H200.", "r²SCAN relaxation of carriers that the clean core traps, in the dipole's cell, with a search for lower electronic states, in our DFT code (560 atoms): 52 s on one H100.", "r²SCAN relaxation of carriers that the clean core traps, in the dipole's cell, with a search for lower electronic states, in our DFT code (560 atoms): 59 s on one H200.", "dielectric-dependent r²SCAN hybrid single point of the defect in the dipole's cell, with a search for lower electronic states, in our DFT code (560 atoms): 119 s on one H100.", "dielectric-dependent r²SCAN hybrid single point of the host alone in the dipole's cell, with a search for lower electronic states, in our DFT code (560 atoms): 116 s on one H200.", "r²SCAN relaxation of the host alone in the perfect supercell, with a search for lower electronic states, in our DFT code (576 atoms): 41 s on one H100.", "r²SCAN relaxation of the defect in the perfect supercell, with a search for lower electronic states, in our DFT code, 3 runs (576 atoms): 55 to 102 s each on one H100.", "HSE06 single point of the defect in the perfect supercell, with a search for lower electronic states, in our DFT code (576 atoms): 100 s on one H100.", "HSE06 single point of the host alone in the perfect supercell, with a search for lower electronic states, in our DFT code (576 atoms): 87 s on one H200.", "dielectric-dependent r²SCAN hybrid single point of the defect in the perfect supercell, with a search for lower electronic states, in our DFT code (576 atoms): 126 s on one H100.", "dielectric-dependent r²SCAN hybrid single point of the host alone in the perfect supercell, with a search for lower electronic states, in our DFT code (576 atoms): 114 s on one H200."]}